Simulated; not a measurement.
{"formula": "TlCaVO4", "space_group": "P2_1/m", "property": "spin–orbit splittings at the band edges", "method": {"name": "r²SCAN with spin–orbit coupling", "program": "dft", "known_error": "In our tests on 11 semiconductors with no atom heavier than tellurium, r²SCAN's split-off energies were typically 5% under the measured ones (in Carrier and Wei, arXiv:cond-mat/0403409), while its gaps are usually too narrow, and its spin splittings have had only one test against measurement (Sakano et al., arXiv:1205.3005)."}, "notes": ["The bands, and so the gap, were made self-consistent with spin–orbit coupling, with no atom moved.", "The crystal has an inversion, which with time reversal keeps every level twofold, so no band's spins are split.", "Coordinates of k are in the reciprocal axes of the conventional cell.", "The remaining notes are on the crystal's structure and ground state.", "In our tests on thirteen oxides of pentavalent V, the gap in r²SCAN was from 13% narrower than the measured one to 30% wider, and more often wider."], "structure": {"cell": {"a": 5.921, "b": 5.699, "c": 7.321, "beta": 106.13}, "sites": [["Tl", "2e", 0.2199, 0.25, 0.414], ["Ca", "2e", 0.2843, 0.25, 0.9298], ["V", "2e", 0.7561, 0.25, 0.8461], ["O", "2e", 0.9231, 0.25, 0.69], ["O", "2e", 0.9499, 0.25, 0.0662], ["O", "4f", 0.43, 0.5141, 0.1764]], "relaxed_in": "r²SCAN+rVV10", "starting_structure": "a calculated one from the Alexandria database"}, "values": {"r²SCAN_gap_without_the_coupling_eV": 3.83, "r²SCAN_gap_with_the_coupling_eV": 3.78, "valence_top_at": "near k = (0.5, 0.23, −0.5)", "conduction_bottom_at": "near k = (0.06, 0, 0.21)", "valence_spin_splitting_meV": 0, "valence_spin_splitting_coefficient_α_eV_Å": 0, "conduction_spin_splitting_meV": 0, "conduction_spin_splitting_coefficient_α_eV_Å": 0}, "ground_state": {"method": "r²SCAN+rVV10", "program": "dft", "energy_above_hull_meV_per_atom": 55, "magnetic_order": "none"}, "notes_on_the_results": {"notes": ["Without the coupling, neither edge is a threefold level that lies clear of the other bands, so no split-off energy is given."]}, "run_times": {"this_property": ["r²SCAN single point, 2 runs (14 atoms): 12 s (40 k-points) and 26 s (160 k-points) on 4 vCPUs (Intel Xeon).", "r²SCAN single point with band energies (14 atoms, 40 k-points, bands at 100 k-points): 11 s on 16 vCPUs (Intel Xeon).", "r²SCAN single point with band energies (14 atoms, 40 k-points, bands at 15 k-points): 10 s on 4 vCPUs (Intel Xeon).", "r²SCAN+SOC single point with band energies (14 atoms, 40 k-points, with a search for the band edges over many further k-points): 15 s on 16 vCPUs (Intel Xeon).", "Together these used 10 vCPU-minutes."]}}